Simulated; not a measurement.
{"formula": "KLi6TaO6", "space_group": "R-3m", "property": "lattice thermal conductivity", "of": {"temperature_K": 300}, "method": {"name": "the phonons' Boltzmann equation with three-phonon, four-phonon and isotope scattering, and wave-like tunnelling between branches, on forces from r²SCAN", "program": "The DFT code, phono3py 4.13 and FourPhonon 1.3, with our own scripts for the force constants", "known_error": "In our test of r²SCAN near 300 K on 44 crystals that are bonded in three dimensions, it lay typically 13% above single crystals' measured values and 50% above polycrystals', and one in ten was off by a factor of 2."}, "notes": ["The crystal is taken as perfectly ordered, and any mixing of its elements on one kind of site, as in a solid solution, would usually lower the conductivity, and greatly if their masses differ widely.", "The conductivity is a mean over directions, for the perfect lattice as it is at 0 K, whether or not that survives to this temperature.", "The force constants were fitted to the forces in 86 randomly displaced supercells, with Born charges found by perturbation theory with r²SCAN.", "The strongest bonds set the cubic forces' share, which says little of a loosely held atom.", "The carriers' medians are weighted by the heat that each mode carries, and that of the free path needn't be the product of the other two. These medians follow whichever modes still carry the heat, so more scattering can raise them.", "Branches are counted from the lowest at each wavevector.", "The phonons' mesh has 525 wavevectors, and a listed mode's share of the heat is that of all its equivalent wavevectors together. The modes nearest Γ also stand for the longer waves that the mesh misses, so their shares, and those of the lowest frequencies, depend on the mesh.", "Tunnelling between branches is in the conductivity, and is left out of the shares of the heat and of the medians.", "Wavevectors q are in the reciprocal axes of the conventional cell.", "The values leave out spin–orbit coupling.", "The remaining notes are on the crystal's structure and ground state.", "In a wide-gap oxide of Ti, V, Nb, Ta, Mo or W, the gap in r²SCAN is typically 0 to 15% below the measured edge of absorption, by our tests."], "values": {"conductivity_W_per_m_K": 7.8, "conductivity_by_axis_W_per_m_K": {"a": 7.7, "b": 7.7, "c": 8.1}, "isotopically_pure_conductivity_W_per_m_K": 7.9, "conductivity_in_100_nm_grains_W_per_m_K": 5.5, "conductivity_by_axis_within_one_100_nm_grain_W_per_m_K": {"a": 5.2, "b": 5.2, "c": 6.0}, "frequency_below_which_heat_is_carried_in_100_nm_grains_cm-1": {"50%": 86, "90%": 349}, "percent_of_heat_by_the_lowest_three_branches_in_100_nm_grains": 63, "lattice_thermal_diffusivity_mm2_per_s": 2.6, "isochoric_heat_capacity_MJ_per_m3_K": 3.01, "heat_carriers": {"median_free_path_nm": 39, "median_speed_km_per_s": 3.2, "median_lifetime_ps": 13, "percent_of_heat_capacity_that_carries_half_the_heat": 1.0}, "frequency_below_which_heat_is_carried_cm-1": {"50%": 72, "90%": 300}, "percent_of_heat_by_frequency_cm-1": {"0 to 50": 20, "50 to 100": 52, "100 to 150": 6, "150 to 200": 3, "200 to 250": 5, "250 to 300": 5, "300 to 350": 3, "350 to 400": 2, "400 to 450": 1, "over 450": 4}, "percent_of_heat_by_branch": {"1": 31, "2": 21, "3": 22, "4": 1, "5": 1, "6": 1, "7 to 42": 23}, "modes_that_carry_the_most_heat": [{"branch": 3, "at": "q = (1/5, 0, 0)", "equivalent_wavevectors": 6, "frequency_cm-1": 60, "speed_km_per_s": 6.1, "lifetime_ps": 29, "percent_of_heat": 10.1}, {"branch": 1, "at": "q = (1/5, 0, 0)", "equivalent_wavevectors": 6, "frequency_cm-1": 32, "speed_km_per_s": 3.6, "lifetime_ps": 42, "percent_of_heat": 5.1}, {"branch": 3, "at": "q = (0, 1/5, 1/7)", "equivalent_wavevectors": 6, "frequency_cm-1": 65, "speed_km_per_s": 5.0, "lifetime_ps": 18, "percent_of_heat": 3.3}, {"branch": 3, "at": "q = (1/5, 0, 1/7)", "equivalent_wavevectors": 6, "frequency_cm-1": 76, "speed_km_per_s": 5.7, "lifetime_ps": 13, "percent_of_heat": 3.1}, {"branch": 1, "at": "q = (0, 1/5, 1/7)", "equivalent_wavevectors": 6, "frequency_cm-1": 47, "speed_km_per_s": 3.9, "lifetime_ps": 26, "percent_of_heat": 2.8}, {"branch": 2, "at": "q = (1/5, 0, 0)", "equivalent_wavevectors": 6, "frequency_cm-1": 33, "speed_km_per_s": 3.5, "lifetime_ps": 19, "percent_of_heat": 2.2}, {"branch": 2, "at": "q = (0, 1/5, 1/7)", "equivalent_wavevectors": 6, "frequency_cm-1": 48, "speed_km_per_s": 3.9, "lifetime_ps": 19, "percent_of_heat": 2.1}, {"branch": 1, "at": "q = (1/5, 1/5, 1/7)", "equivalent_wavevectors": 12, "frequency_cm-1": 54, "speed_km_per_s": 3.5, "lifetime_ps": 15, "percent_of_heat": 2.1}], "heat_capacity_weighted_anharmonic_linewidth_percent_of_frequency": 1.8, "cubic_forces_at_classical_thermal_displacements_percent_of_harmonic": 20, "four_phonon_percent_of_heat_carrying_phonons_scattering": 9, "tunnelling_percent_of_conductivity": 7}, "structure": {"cell": {"a": 8.191, "c": 7.188}, "sites": [["K", "3a", 0, 0, 0], ["Li", "18g", 0.3441, 0, 0.5], ["Ta", "3b", 0, 0, 0.5], ["O", "18h", 0.1187, 0.8813, 0.6531]], "relaxed_in": "r²SCAN", "starting_structure": "a calculated one from the Materials Project"}, "ground_state": {"method": "r²SCAN", "program": "dft", "energy_above_hull_meV_per_atom": 0, "magnetic_order": "none"}, "notes_on_the_results": {"notes": ["The conductivity would be 12% higher without four-phonon scattering, and 1% higher in the relaxation-time approximation.", "Our own correction for the longest sound waves, which phono3py's mesh samples poorly, gives 14% of the conductivity.", "The grains' walls are taken to scatter every phonon. The conductivity in grains includes 0.54 W/(m K) of tunnelling, which was calculated again with the walls' scattering added to the modes' widths. The values by axis within one grain include tunnelling.", "Tunnelling isn't calculated again for the mean values without four-phonon scattering and with one isotope of each element, but is held at 0.56 W/(m K).", "By the fitted force constants, the lowest optical mode at Γ is 103 cm⁻¹, moving the atoms mostly along c, with 85% of its kinetic energy on K; and the lowest mode of the waves that double the cell, at q = (1/2, 0, 1/2), is 64 cm⁻¹, moving the atoms mostly perpendicular to c, with 66% of its kinetic energy on Ta and 27% on O. A mode can be low because its atoms are heavy, so these shares needn't show which atom is held most loosely.", "A separate calculation of its harmonic spectrum, by frozen waves, found no imaginary mode at its own wavevectors."]}, "run_times": {"this_property": ["Drawing of randomly displaced supercells: 2 s on 4 vCPUs (AMD EPYC).", "r²SCAN single point, 60 runs: from 5 s (70 atoms, 6 k-points) to 11 s (70 atoms, 12 k-points) on 16 vCPUs (AMD EPYC), summing to 8.0 min.", "r²SCAN single point, 30 runs: from 10 s (56 atoms, 4 k-points) to 17 s (70 atoms, 4 k-points) on 4 vCPUs (AMD EPYC), summing to 6.4 min.", "r²SCAN DFPT permittivity and Born charges with their ground state (14 atoms, 80 k-points, further k-points of its own for the field's response): 10 s on 16 vCPUs (AMD EPYC).", "phono3py and FourPhonon, phonon Boltzmann transport with three-phonon scattering and randomly sampled four-phonon processes, after a fit of force constants to given forces (14 atoms, 525 three-phonon q-points): 3.8 min on 16 vCPUs (AMD EPYC).", "Together these used 3.6 vCPU-hours."]}}